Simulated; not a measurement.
{"formula": "Fe3.75V1.25SiB2", "space_group": "I4/mcm", "property": "random alloy", "of": {"alloy": "(Fe1-xVx)5SiB2", "x": 0.25}, "method": {"name": "r²SCAN on a special quasirandom cell of 64 atoms, at 0 K and without the entropy of mixing", "program": "The DFT code, and icet 4.0 for the arrangement", "known_error": "We have no test on such alloys, and in our tests on eight alloys of two metals, the mixing energy missed the measured or fitted one by 17 meV per atom on average, and by 48 in Cu–Au."}, "notes": ["In our tests on metals, r²SCAN made strong magnets' moments 14% too large on average, and gave moments to many that have no magnetic order, which can also shift a mixing energy.", "V is spread evenly over 2 kinds of site, though real atoms may prefer one.", "r²SCAN puts the magnetic metals Cr, Fe and Co too low in energy beside many of their compounds, so one that has been made can seem unstable, most of all where that element is among its competing phases. In our tests, the formation energies of CoSb, Co₂P, Zr₂Co, HfCo₂, FeGe, FeSi and Cr₃Si lay about 0.1 to 0.2 eV per atom above measured ones, but those of Pt's alloys with Cr or Fe (CrPt₃, FePt, FePt₃ and Fe₃Pt) lay about as far below."], "values": {"mixing_energy_meV_per_atom": 37.0, "interaction_parameter_eV_per_shared_site": 0.316, "formation_energy_eV_per_atom": -0.351, "net_spin_moment_μB_per_atom": 1.07, "mean_sizes_of_spin_moments_in_atomic_spheres_μB": {"Fe": 2.33, "V": 0.17, "Si": 0.07, "B": 0.07}, "density_g_per_cm3": 6.57, "volume_Å3_per_atom": 10.2, "volume_above_vegards_law_percent": 0.3}, "structure": {"cell": {"a": 5.602, "c": 10.398}, "sites": [[{"Fe": 0.75, "V": 0.25}, "4c", 0, 0, 0], [{"Fe": 0.75, "V": 0.25}, "16l", 0.1684, 0.6684, 0.1376], ["Si", "4a", 0, 0, 0.25], ["B", "8h", 0.3834, 0.8834, 0]], "relaxed_in": "r²SCAN", "starting_structure": "one between the relaxed Fe5SiB2 and V5SiB2, both begun in the structure of Fe5SiB2, which is a calculated one from the Materials Project"}, "ground_state": {"method": "r²SCAN", "program": "dft", "energy_above_hull_meV_per_atom": 109}, "notes_on_the_results": {"notes": ["Among measured and predicted phases the hull is of Fe6Si2B (P-62m), VB (Cmcm), Fe2B (I4/mcm) and Fe13Si2 (C2/m), and lies 72 meV per atom below the end members in this structure, from which the mixing energy is taken.", "The mixing energy takes the end members on the cell's own k-points, and would be 37.0 meV per atom with them on their usual meshes. In our tests on small cells of metals, the k-points left errors of up to 4 meV per atom in the mixing energy.", "The cell's spins were started in the ferromagnetic order that was found for Fe5SiB2. No other start was tried, so a lower state may exist, and a real alloy's spins may be disordered. The mixing energy is taken from each end member's own lowest state, which for V5SiB2 has no moments.", "The structure is the supercell's average, in Fe5SiB2's symmetry, and the atoms lie up to 0.08 Å from its sites. A learned potential took the relaxation's first steps, and DFT finished it.", "The formation energy is relative to ferromagnetic bcc Fe, bcc V, diamond Si and α-rhombohedral B."]}, "run_times": {"this_property": ["r²SCAN single point, 23 runs: from 7 s (16 atoms, 288 k-points, light settings) to 2.1 min (32 atoms, 300 k-points, spin-polarised) on 4 vCPUs, summing to 17 min.", "r²SCAN relaxation, 2 runs (spin-polarised): 45 s (16 atoms, 245 k-points, 7 steps) and 2.0 min (32 atoms, 128 k-points, 5 steps) on 4 vCPUs (Intel Xeon).", "r²SCAN relaxation (16 atoms, 245 k-points, spin-polarised, 6 steps): 5 s on one H100 GPU.", "r²SCAN single point with band energies (16 atoms, 600 k-points, bands at 153 k-points, spin-polarised): 62 s on 4 vCPUs (AMD EPYC 9R45).", "The learned potential PET-OMat, first guess at the structure, which DFT may not use (16 atoms): 14 s on 4 vCPUs (AMD EPYC).", "r²SCAN single point, 8 runs (16 atoms): from 10 s (245 k-points, spin-polarised, light settings) to 23 s (75 k-points, spin-polarised) on 4 vCPUs, summing to 2.1 min.", "r²SCAN single point, 8 runs: from 10 s (32 atoms, 128 k-points, spin-polarised, light settings) to 15 min (64 atoms, 175 k-points, spin-polarised) on 16 vCPUs, summing to 19 min.", "r²SCAN relaxation, 2 runs: 6 s (16 atoms, 245 k-points, 5 steps) and 12 min (64 atoms, 80 k-points, spin-polarised, 6 steps) on 16 vCPUs (Intel Xeon).", "r²SCAN relaxation, 2 runs (16 atoms): 6 s (5×5×5 k-mesh, 3 steps) and 19 s (75 k-points, 6 steps) on 4 vCPUs.", "r²SCAN single point with band energies (16 atoms, 245 k-points, bands at 114 k-points): 11 s on 16 vCPUs (AMD EPYC).", "The learned potential PET-OMat, relaxations of the shaken end members, with the choice of their supercell (64 atoms): 20 s on 4 vCPUs (AMD EPYC).", "icet and the learned potential PET-OMat, search for a special quasirandom structure, and its relaxation to start DFT from (64 atoms): 25 s on 4 vCPUs (AMD EPYC).", "Together these used 10 vCPU-hours and 5 s of an H100.", "Its runs, timed or not, include those on its pure end members."]}}